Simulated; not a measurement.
{"formula": "ThCl4", "space_group": "I4_1/amd", "property": "point defect", "of": {"defect": "interstitial H"}, "method": {"name": "HSE06 supercell at one k-point, with the atoms held where r²SCAN+rVV10 left them after a search in PBEsol, and corrected for its size", "program": "VASP 6.6.1, with our DFT code for the band gap and the permittivities, and pydefect 0.10.1 for the correction", "known_error": "Hydrogen's levels were 0.09 eV from measured ones on average in eight semiconductors, though in wide gaps it came out deep where a shallow state is also seen."}, "notes": ["Charges from +1 to −1 were calculated, in a supercell of 50 atoms whose images lie 11.3 Å apart. There, at one mean-value k-point, away from Γ, VASP relaxed eleven defect structures with PBEsol, and then, with r²SCAN+rVV10, the best at each charge that the defect held. A relaxation stops, often at its first step in the second functional, once it is predicted to gain under 4 meV more in the first or 8 meV in the second, and that gain is counted. One that runs out of steps may have up to 50 meV left. The size correction (after Kumagai and Oba) uses a static permittivity of 6.5 to 11.2 by axis.", "Only the nearest neighbours are listed, so longer bonds may be left out.", "The remaining notes are on the crystal's structure and ground state.", "A real form can lie above another if it is made at high pressure or temperature. DFT can also misrank two forms, as r²SCAN puts rutile above anatase, and hcp Co above bcc.", "The gap of a halide in r²SCAN+rVV10 is typically 25 to 35% too narrow, by our tests.", "With spin–orbit coupling a gap in r²SCAN+rVV10 is usually too narrow, so it needn't be nearer the real one than the gap without."], "caution": "Some of these results are doubtful; see the notes after them.", "structure": {"origin_choice": 2, "cell": {"a": 8.508, "c": 7.46}, "sites": [["Th", "4a", 0, 0.75, 0.125], ["Cl", "16h", 0, 0.0629, 0.2024]], "relaxed_in": "r²SCAN+rVV10", "starting_structure": "a measured one from the Crystallography Open Database"}, "values": {"host_band_gap_eV": 5.32, "stable_charges": [1, -1], "transition_levels": [{"charges": "+1/-1", "above_valence_band_eV": 3.1, "below_conduction_band_eV": 2.21}]}, "ground_state": {"method": "r²SCAN+rVV10", "program": "our DFT code", "energy_above_hull_meV_per_atom": 14, "magnetic_order": "none"}, "notes_on_the_results": {"notes": ["VASP then ran HSE06 on three of the defect's structures and on the perfect cell, with the atoms held. Those are the states that were stable in r²SCAN or might become so, and the hybrid hasn't tested any other charge. The valence-band top is the perfect cell's highest level, moved by r²SCAN's step from its k-point to the true top, and the gap of 5.3 eV is HSE06's by our DFT code. These values leave out spin–orbit coupling, which narrows the ground state's gap by 0.13 eV.", "As the Fermi level rises through the gap, the defect's charge goes from +1 to −1. (+1/−1) lies 3.10 eV above the valence-band top and 2.21 eV below the conduction-band bottom. It takes more than one electron at once (negative U), and there the charge 0 lies 1.10 eV higher.", "Counting from the valence-band top, the study from r²SCAN+rVV10's energies, in the same gap, has (+1/−1) at 3.02 eV.", "At a charge of +1, it has 2 Cl at 1.48 to 1.66 Å. At a charge of −1, it has 2 Th at 2.26 Å and 2 Cl at 2.58 to 2.61 Å, and 2 Cl atoms have moved 0.8 to 0.9 Å away from it.", "Much of the conduction-band bottom lies on Th, whose 5f levels r²SCAN+rVV10 misplaces, so the defect's levels are less sure than usual.", "HSE06 often makes so wide a gap too narrow, by a few tenths of an eV or, in the widest, by over 2 eV, so levels may lie further from one edge or both than is given, and one just inside the true gap may be missed.", "The remaining notes are on the crystal's structure and ground state.", "The crystal lies 14 meV per atom above another structure of this formula, one from the Materials Project in space group I4_1/a."]}, "run_times": {"this_property": ["Our DFT code, r²SCAN single point, 2 runs (10 atoms): 5 s (32 k-points) and 11 s (144 k-points) on 4 vCPUs (AMD EPYC).", "Our DFT code, r²SCAN single point with band energies, 3 runs (10 atoms, 32 k-points): from 6 s (bands at 17 k-points) to 11 s (bands at 18 k-points) on 4 vCPUs (AMD EPYC), summing to 25 s.", "Our DFT code, HSE06 single point with band energies, 2 runs (10 atoms, 3×3×3 k-mesh): 25 s (bands at 1 k-point) and 33 s (bands at 2 k-points) on 16 vCPUs (AMD EPYC).", "Our DFT code, r²SCAN single point with band energies (10 atoms, 4×4×4 k-mesh, bands at 4 k-points): 8 s on 4 vCPUs (AMD EPYC).", "Our DFT code, r²SCAN DFPT Γ-point phonons, permittivity and Born charges with their ground state (10 atoms, 32 k-points, further k-points of its own for the field's response): 18 s on 16 vCPUs (AMD EPYC).", "pydefect, finite-size charge corrections, 13 runs: 2 to 3 s each on 4 vCPUs, summing to 33 s.", "Its runs, timed or not, include those on the perfect crystal, and the semilocal search for the defect's structures."]}}